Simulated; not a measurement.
{"formula": "Li2AlBS4", "space_group": "I-4", "property": "relaxed structure and formation energy", "method": {"name": "r²SCAN", "program": "dft", "known_error": "On compounds other than oxides and halides in our tests, it missed measured formation enthalpies by 0.06 eV per atom and volumes by 1.6% on average. Its competing phases and elements may have used any of our builds. Put on one zero, their energies agreed within 0.13 meV per atom in nine of ten, but about one magnetic run in fifty ended in another state."}, "notes": ["A learned potential took the relaxation's first steps, and DFT finished it. No distortion of lower symmetry was looked for, except any that an order of spins or orbitals brings, so the crystal may be unstable against one.", "The hull is built from a list of measured and predicted phases of these elements, in the same method. Most of those were relaxed by a learned potential and then loosely by DFT, which in a few left the potential's cell as it was.", "A label such as Li1 counts that element's sites, in the structure's order.", "Our list of phases has no other structure of this formula, so none was compared.", "The gap in r²SCAN is typically 20 to 30% too narrow, by our tests."], "values": {"formation_energy_eV_per_atom": -1.17, "energy_above_hull_meV_per_atom": 28, "cohesive_energy_eV_per_atom": 4.26, "band_gap_eV": 3.5, "gap_is_direct": true, "least_direct_gap_eV": 3.5, "density_g_per_cm3": 2.15, "volume_Å3_per_atom": 17.36, "magnetic_order": "none", "dimensions_of_bonding": 3, "is_polar": false, "nearest_neighbours_Å": {"B–S": 1.94, "Al–S": 2.26, "Li–S": 2.38}, "neighbours": {"Li1": "4 S at 2.38 Å [LiS₄ tetrahedron, angles 106 to 117°]", "Li2": "4 S at 2.50 Å [LiS₄, with angles of 101 and 129°]", "Al": "4 S at 2.26 Å [AlS₄ tetrahedron, angles 107 to 114°]", "B": "4 S at 1.94 Å", "S": "1 B at 1.94 Å, 1 Al at 2.26 Å and 2 Li at 2.38 and 2.50 Å"}, "shortest_distances_of_other_pairs_Å": {"Li–Li": 3.59, "Li–Al": 3.59}, "lowest_mixture_of_other_formulas": [{"formula": "LiAlS2", "space_group": "Pna2_1", "share_of_atoms": 0.5, "formation_energy_eV_per_atom": -1.475, "structure_is_from": "the Materials Project"}, {"formula": "Li5B7S13", "space_group": "Cc", "share_of_atoms": 0.391, "formation_energy_eV_per_atom": -0.849, "structure_is_from": "the Materials Project"}, {"formula": "Li3BS3", "space_group": "Pnma", "share_of_atoms": 0.109, "formation_energy_eV_per_atom": -1.179, "structure_is_from": "the Materials Project"}], "energy_above_that_mixture_meV_per_atom": 28}, "structure": {"cell": {"a": 5.476, "c": 9.263}, "sites": [["Li", "2a", 0, 0, 0], ["Li", "2c", 0, 0.5, 0.25], ["Al", "2b", 0, 0, 0.5], ["B", "2d", 0, 0.5, 0.75], ["S", "8g", 0.1991, 0.2817, 0.6336]], "relaxed_in": "r²SCAN", "before_relaxation": {"source": "a calculated one from the Alexandria database", "space_group": "I-4", "cell": {"a": 5.506, "c": 9.305}, "sites": [["Li", "2a", 0, 0, 0], ["Li", "2c", 0, 0.5, 0.25], ["Al", "2b", 0, 0, 0.5], ["B", "2d", 0, 0.5, 0.75], ["S", "8g", 0.1984, 0.2823, 0.6342]]}}, "notes_on_the_results": {"notes": ["Through its 4 S, each Li shares corners with 4 Li (Li–S–Li 94°), 4 Al and 4 B. Through its 4 S, Al shares corners with 8 Li and 4 B. Through its 4 S, B shares corners with 8 Li and 4 Al.", "The formation energy is relative to bcc Li, fcc Al, α-rhombohedral B and orthorhombic S₈.", "No moments survive from a start with parallel spins.", "The band gap is direct, at Γ."]}, "run_times": {"relaxation_and_ground_state": ["The learned potential PET-MAD, first guess at the structure, which DFT may not use (8 atoms): 13 s on 4 vCPUs (AMD EPYC).", "r²SCAN single point, 2 runs (8 atoms): 9 s (256 k-points) and 11 s (75 k-points, spin-polarised) on 4 vCPUs (Intel Xeon).", "r²SCAN relaxation (8 atoms, 75 k-points, 5 steps): 8 s on 4 vCPUs (Intel Xeon).", "r²SCAN single point with band energies, 2 runs (8 atoms, 75 k-points): 6 s (bands at 3 k-points) and 13 s (bands at 80 k-points) on 4 vCPUs (Intel Xeon).", "Together these used 4.0 vCPU-minutes."]}}